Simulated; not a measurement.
{"material": "amorphous Si₅₂B₂₄P₁₇Zn₇ oxide", "nominal_atomic_percent": {"B": 8.29, "O": 65.46, "P": 5.87, "Si": 17.96, "Zn": 2.42}, "how_its_cells_were_made": "The learned potential PET-MAD-S 1.6 cooled 6 melts of about 99 atoms (starting temperature 3800 to 4500 K) at 110 to 120 K/ps, with its pressure corrected to DFT's, to 45% of their starting temperature, and then to 300 K in a few ps. VASP, in r²SCAN+rVV10 without spin, then relaxed each glass's atoms and volume at 0 K. Springs kept the hot anions from pairing. So fast a quench leaves more disorder than a real glass has, and the composition may really crystallise or unmix.", "cell": "Number 5 of 6. One cell's values scatter about the glass's.", "atoms_in_the_cell": {"B": 8, "O": 65, "P": 6, "Si": 18, "Zn": 2}, "structure": {"method": "A learned potential's quench, last relaxed in r²SCAN+rVV10 by our DFT code.", "cubic_cell_side_angstrom": 11.18, "positions_angstrom": {"B": [[6.55, 2.29, 3.12], [3.89, 4.79, 5.91], [0.7, 6.96, 7.21], [10.16, 0.59, 5.41], [9.55, 10.54, 10.69], [7.31, 6.39, 4.26], [1.87, 5.25, 0.43], [0.09, 1.01, 10.18]], "O": [[7.92, 7.13, 3.25], [8.9, 0.46, 4.81], [10.72, 10.53, 5.88], [0.66, 2.27, 2.27], [9.59, 6.7, 9.97], [5.58, 1.86, 2.24], [8.51, 7.52, 7.83], [2.11, 8.89, 9.99], [8.99, 9.92, 0.66], [10.14, 1.63, 6.46], [6.15, 5.77, 3.91], [4.82, 9.85, 6.2], [7.6, 3.08, 2.69], [3.29, 2.29, 9.64], [5.08, 0.85, 10.91], [5.26, 8.13, 4.26], [6.9, 2.95, 7.77], [10.89, 11.05, 2.32], [1.98, 10.03, 5.02], [10.93, 1.39, 8.76], [6.97, 0.7, 6.62], [5.26, 1.28, 8.3], [4.17, 10.39, 3.65], [3.86, 5.97, 5.21], [9.86, 7.3, 1.69], [6.68, 10.38, 4.45], [10.05, 0.6, 10.85], [1.35, 0.9, 6.83], [11.16, 1.24, 4.39], [8.52, 0.8, 2.14], [0.65, 3.24, 7.35], [10.17, 7.25, 4.2], [7.27, 2.23, 0.28], [4.79, 4.31, 8.98], [10.99, 7.55, 8.08], [4.85, 3.41, 0.25], [2.73, 4.76, 10.66], [9.71, 3.09, 1.09], [6.55, 1.84, 4.4], [7.85, 6.33, 5.5], [6.17, 9.64, 8.53], [2.62, 10.47, 0.75], [1.34, 6.42, 3.43], [1.6, 9.61, 7.53], [2.03, 6.53, 0.92], [1.01, 11.08, 10.09], [2.27, 8.71, 2.76], [3.87, 6.59, 2.69], [9.14, 9.3, 3.12], [0.41, 9.2, 0.53], [2.73, 4.11, 6.14], [6.07, 7.65, 6.81], [0.3, 5.0, 5.3], [0.62, 2.18, 10.81], [3.87, 8.4, 8.11], [1.36, 5.81, 7.57], [3.46, 10.87, 8.96], [7.72, 0.84, 8.95], [0.82, 4.49, 0.91], [9.76, 5.35, 7.78], [9.56, 9.74, 9.6], [0.83, 7.44, 5.93], [6.88, 5.46, 7.9], [5.07, 4.27, 6.37], [1.97, 0.38, 3.03]], "P": [[9.73, 6.65, 8.47], [0.55, 0.95, 3.03], [1.55, 9.96, 11.05], [0.18, 1.77, 7.39], [6.77, 1.41, 7.97], [9.32, 7.74, 2.99]], "Si": [[5.28, 8.9, 7.46], [7.35, 6.7, 7.0], [2.36, 7.12, 2.39], [5.68, 2.07, 0.62], [3.87, 3.72, 10.18], [9.33, 10.59, 2.08], [2.6, 10.11, 3.52], [5.23, 9.69, 4.65], [4.22, 0.95, 9.53], [7.32, 0.57, 5.04], [2.76, 9.45, 8.63], [1.11, 10.49, 6.29], [0.14, 3.03, 0.87], [8.37, 2.31, 1.47], [0.38, 6.51, 4.68], [4.77, 6.62, 4.02], [5.86, 4.23, 7.78], [1.23, 4.53, 6.56]], "Zn": [[7.91, 9.97, 8.83], [10.23, 8.06, 11.07]]}}, "density": {"method": "The volume that VASP's r²SCAN+rVV10 gave after the learned potential's quench.", "known_error": "It was 4% from the measured density (root mean square) in 45 oxide glasses and dense films.", "g_per_cm3": 2.32}, "thermal_conductivity": {"method": "Calculated by the harmonic theory of Allen and Feldman, in r²SCAN+rVV10 without spin, by our plane-wave PAW DFT code. That relaxed the cell's atoms again at its volume, to 0.003 eV/Å, and found its force constants by perturbation theory, at 500 eV and Γ. They were interpolated to 4×4×4 wavevectors, with the long-ranged forces of the Born charges. A mode's diffusivity sums its couplings to the others by the heat flux, and we gave that sum's delta function a Gaussian's standard deviation of 1.6 meV, which is four spacings of the lower half of the modes. The modes have Bose–Einstein statistics, and the structure is frozen at every temperature. Anharmonicity, the long free paths of sound waves, any electrons' heat and a film's interfaces are left out.", "known_error": "It usually reads low, and it failed its check on films. For about 55 bulk oxide glasses at room temperature, it gave a median 0.8 of the measured value, and 0.65 to 1.1 for eight in ten. About a quarter of those were measured as diffusivities, which we multiplied by our own heat capacities. For 19 oxide and nitride films the median was 0.8 too, but that range was 0.5 to 1.6, and it predicted the changes between one laboratory's films no better than assuming none. In–Zn and In–Ga–Zn oxides read 0.45 to 0.75, and no oxide of Hf or Zr could be checked. Other temperatures are nearly unchecked, and the cold values can be much lower still, as Si₃N₄'s was at 100 K.", "at_300_k_w_per_m_k": 0.725, "along_x_y_and_z_at_300_k_w_per_m_k": [0.724, 0.608, 0.844], "by_temperature_w_per_m_k": {"100 K": 0.37, "150 K": 0.503, "200 K": 0.599, "250 K": 0.67, "300 K": 0.725, "400 K": 0.804, "500 K": 0.856, "600 K": 0.891}}, "dielectric_response": {"method": "Perturbation theory in r²SCAN+rVV10 by our DFT code, on a shifted 2×2×2 mesh, with the ions' part from the harmonic modes at Γ. One soft mode can dominate that part in a cell.", "known_error": "These weren't themselves checked against measurements. In 356 oxide cells both constants were a median 2% above those of a method in VASP, whose static constant erred by about 25% against measured oxides. That one was 1.6 to 1.8 times too high for five of nine films with much La or Zr, and only 0.4 to 0.6 of the four highest measured constants, those of Nb₂O₅, SrTa₂O₆, LaLuO₃ and a bismuth borate.", "electronic_dielectric_constant": 2.2, "static_dielectric_constant": 4.19, "mean_born_charges_e": {"B": 2.32, "O": -1.57, "P": 3.46, "Si": 3.26, "Zn": 1.95}}, "run_times": ["r²SCAN+rVV10 relaxation, perturbation theory with a field and Allen–Feldman sums in our DFT code (99 atoms): 420 s on 16 vCPUs (AMD EPYC)."]}